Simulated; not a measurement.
{"formula": "CaTaWO6", "space_group": "P4_2nm", "property": "lattice thermal conductivity", "of": {"temperature_K": 300}, "method": {"name": "the phonons' Boltzmann equation with three-phonon, four-phonon and isotope scattering but none by spins, and wave-like tunnelling between branches, on forces from r²SCAN+U", "program": "The DFT code, phono3py 4.13 and FourPhonon 1.3, with our own scripts for the force constants", "known_error": "In our test of r²SCAN near 300 K on 44 crystals that are bonded in three dimensions, it lay typically 13% above single crystals' measured values and 50% above polycrystals', and one in ten was off by a factor of 2. None of those was a metal or a magnet, or held hydrogen."}, "notes": ["The crystal is taken as perfectly ordered, and any mixing of its elements on one kind of site, as in a solid solution, would usually lower the conductivity, and greatly if their masses differ widely.", "The conductivity is a mean over directions, for the perfect lattice as it is at 0 K, whether or not that survives to this temperature.", "The force constants were fitted to the forces in 78 randomly displaced supercells, with Born charges found by perturbation theory with PBEsol+U, on the crystal as relaxed in that, with a U of 6.2 eV on W.", "The forces are those of the ferromagnetic state that was calculated, at 0 K. Heat that the spins carry is left out, and so is their scattering of phonons. That scattering would lower the lattice's part, above all where the spins are disordered. In our test at 300 K, MnF₂, MnO and MnTe, and NiO and Fe₂O₃ with a U, came out at 0.7 to 1.4 times their measured conductivities, but Cr₂O₃ at 3.4 times.", "The strongest bonds set the cubic forces' share, which says little of a loosely held atom.", "The carriers' medians are weighted by the heat that each mode carries, and that of the free path needn't be the product of the other two. These medians follow whichever modes still carry the heat, so more scattering can raise them.", "Branches are counted from the lowest at each wavevector.", "The phonons' mesh has 405 wavevectors, and a listed mode's share of the heat is that of all its equivalent wavevectors together. The modes nearest Γ also stand for the longer waves that the mesh misses, so their shares, and those of the lowest frequencies, depend on the mesh.", "Tunnelling between branches is in the conductivity, and is left out of the shares of the heat and of the medians.", "The heat capacity and the diffusivity too are the vibrations' alone.", "Wavevectors q are in the reciprocal axes of the conventional cell.", "The values leave out spin–orbit coupling.", "The remaining notes are on the crystal's structure and ground state.", "The gap in r²SCAN+U may be too narrow, but a U on Mo or W can also open a gap in a crystal that is really a metal.", "The magnetic orders were compared without spin–orbit coupling, which is strong on W, and can change which is lowest.", "r²SCAN+U can choose the wrong magnetic order, or give one to a crystal that really has none.", "A U can give moments to a compound with one d electron that really has none, as it does the metal SrVO₃, and VO₂, whose ions really pair."], "caution": "Some of these results are doubtful; see the notes after them.", "structure": {"cell": {"a": 4.826, "c": 9.645}, "sites": [["Ca", "2a", 0, 0, 0], ["Ta", "2a", 0, 0, 0.3391], ["W", "2a", 0, 0, 0.6684], ["O", "4c", 0.1754, 0.1754, 0.5031], ["O", "4c", 0.2176, 0.2176, 0.8145], ["O", "4c", 0.2226, 0.2226, 0.1936]], "relaxed_in": "r²SCAN+U (U = 3 eV on W)", "starting_structure": "a calculated one from the Alexandria database"}, "values": {"conductivity_W_per_m_K": 6.6, "conductivity_by_axis_W_per_m_K": {"a": 7.1, "b": 7.1, "c": 5.6}, "isotopically_pure_conductivity_W_per_m_K": 6.6, "conductivity_in_100_nm_grains_W_per_m_K": 4.5, "conductivity_by_axis_within_one_100_nm_grain_W_per_m_K": {"a": 5.0, "b": 5.0, "c": 3.5}, "frequency_below_which_heat_is_carried_in_100_nm_grains_cm-1": {"50%": 79, "90%": 232}, "percent_of_heat_by_the_lowest_three_branches_in_100_nm_grains": 55, "lattice_thermal_diffusivity_mm2_per_s": 2.6, "isochoric_heat_capacity_MJ_per_m3_K": 2.53, "heat_carriers": {"median_free_path_nm": 37, "median_speed_km_per_s": 2.9, "median_lifetime_ps": 10, "percent_of_heat_capacity_that_carries_half_the_heat": 0.96}, "frequency_below_which_heat_is_carried_cm-1": {"50%": 61, "90%": 177}, "percent_of_heat_by_frequency_cm-1": {"0 to 50": 39, "50 to 100": 37, "100 to 150": 12, "150 to 200": 3, "200 to 250": 2, "250 to 300": 2, "over 300": 4}, "percent_of_heat_by_branch": {"1": 26, "2": 22, "3": 20, "4": 7, "5": 5, "6": 2, "7 to 54": 18}, "modes_that_carry_the_most_heat": [{"branch": 1, "at": "q = (1/9, 0, 1/5)", "equivalent_wavevectors": 8, "frequency_cm-1": 34, "speed_km_per_s": 3.1, "lifetime_ps": 55, "percent_of_heat": 5.0}, {"branch": 3, "at": "q = (1/9, 0, 1/5)", "equivalent_wavevectors": 8, "frequency_cm-1": 61, "speed_km_per_s": 5.5, "lifetime_ps": 17, "percent_of_heat": 4.8}, {"branch": 1, "at": "q = (1/9, 0, 0)", "equivalent_wavevectors": 4, "frequency_cm-1": 22, "speed_km_per_s": 2.7, "lifetime_ps": 100, "percent_of_heat": 4.4}, {"branch": 3, "at": "q = (1/9, 0, 0)", "equivalent_wavevectors": 4, "frequency_cm-1": 44, "speed_km_per_s": 5.5, "lifetime_ps": 23, "percent_of_heat": 4.1}, {"branch": 2, "at": "q = (1/9, 0, 1/5)", "equivalent_wavevectors": 8, "frequency_cm-1": 42, "speed_km_per_s": 4.3, "lifetime_ps": 19, "percent_of_heat": 3.5}, {"branch": 2, "at": "q = (1/9, 1/9, 1/5)", "equivalent_wavevectors": 8, "frequency_cm-1": 47, "speed_km_per_s": 3.8, "lifetime_ps": 25, "percent_of_heat": 3.1}, {"branch": 3, "at": "q = (0, 0, 1/5)", "equivalent_wavevectors": 2, "frequency_cm-1": 46, "speed_km_per_s": 6.5, "lifetime_ps": 30, "percent_of_heat": 3.1}, {"branch": 2, "at": "q = (1/9, 0, 0)", "equivalent_wavevectors": 4, "frequency_cm-1": 38, "speed_km_per_s": 4.9, "lifetime_ps": 19, "percent_of_heat": 2.6}], "heat_capacity_weighted_anharmonic_linewidth_percent_of_frequency": 2.5, "cubic_forces_at_classical_thermal_displacements_percent_of_harmonic": 14, "four_phonon_percent_of_heat_carrying_phonons_scattering": 7, "tunnelling_percent_of_conductivity": 7}, "ground_state": {"method": "r²SCAN+U", "program": "dft", "energy_above_hull_meV_per_atom": 93, "magnetic_order": "ferromagnetic"}, "notes_on_the_results": {"notes": ["The conductivity would be 7% higher without four-phonon scattering, and 1% lower in the relaxation-time approximation.", "Our own correction for the longest sound waves, which phono3py's mesh samples poorly, gives 14% of the conductivity.", "The grains' walls are taken to scatter every phonon. The conductivity in grains includes 0.48 W/(m K) of tunnelling, which was calculated again with the walls' scattering added to the modes' widths. The values by axis within one grain include tunnelling.", "Tunnelling isn't calculated again for the mean values without four-phonon scattering and with one isotope of each element, but is held at 0.48 W/(m K).", "By the fitted force constants, the lowest optical mode at Γ is 70 cm⁻¹, moving the atoms mostly perpendicular to c, with 56% of its kinetic energy on Ta and 38% on W; and the lowest mode of the waves that double the cell, at Z, is 37 cm⁻¹, moving the atoms mostly perpendicular to c, with 37% of its kinetic energy on Ta, 35% on W, 15% on O and 13% on Ca. Under 40 cm⁻¹ the fit can be off by tens of cm⁻¹, and can hide a weak instability. A mode can be low because its atoms are heavy, so these shares needn't show which atom is held most loosely.", "A separate calculation of its harmonic spectrum, by frozen waves, found no imaginary mode at its own wavevectors.", "The remaining notes are on the crystal's structure and ground state.", "The lowest calculated mixture of competing phases rests on the fitted energy of W, with which that metal's compounds are usually off by 0.1 eV for each of its atoms, and seldom by over 0.3. Alloys and other metal-rich compounds of W are left out in r²SCAN+U, and one of them might lower the mixture."]}, "run_times": {"this_property": ["Drawing of randomly displaced supercells: 2 s on 4 vCPUs (AMD EPYC).", "r²SCAN+U single point, 82 runs (spin-polarised): from 21 s (54 atoms, 12 k-points) to 2.8 min (90 atoms, 3×3×3 k-mesh) on 16 vCPUs (AMD EPYC), summing to 67 min.", "PBEsol+U single point, 5 runs (18 atoms, spin-polarised): from 7 s (32 k-points, light settings) to 31 s (192 k-points) on 4 vCPUs (AMD EPYC), summing to 79 s.", "PBEsol+U search for the lowest filling of the orbitals, 2 runs (18 atoms, 18 k-points, spin-polarised, light settings): 10 to 65 s each on 4 vCPUs (AMD EPYC).", "PBEsol+U relaxation (18 atoms, 75 k-points, spin-polarised, 7 steps): 15 s on 16 vCPUs (AMD EPYC).", "PBEsol+U single point with band energies, 2 runs (18 atoms, 192 k-points, spin-polarised): 17 s (bands at 22 k-points) and 22 s (bands at 46 k-points) on 16 vCPUs (AMD EPYC).", "PBEsol+U DFPT permittivity and Born charges with their ground state (18 atoms, 64 k-points, further k-points of its own for the field's response, spin-polarised): 37 s on 16 vCPUs (AMD EPYC).", "phono3py and FourPhonon, phonon Boltzmann transport with three-phonon scattering and randomly sampled four-phonon processes, after a fit of force constants to given forces (18 atoms, 405 three-phonon q-points): 2.7 min on 16 vCPUs (AMD EPYC).", "Together these used 19 vCPU-hours."]}}